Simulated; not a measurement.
{"formula": "HfTi2Bi", "space_group": "P4/mmm", "property": "orbital make-up of the electronic states", "method": {"name": "r²SCAN, with Löwdin's projections of the states", "program": "our DFT code", "known_error": "In our tests on 61 crystals, our DFT code and VASP agreed within 0.05 eV on a centre and 1 point on a share nine times in ten, but another choice of orbitals often changes a share by 10 to 60% of itself, and typically moves a centre by 0.1 eV, or by 0.3 for an early metal's d and 0.7 for a metal's p."}, "notes": ["Our DFT code projects the states on free atoms' orbitals, made orthogonal by Löwdin's method, and our own script averages over energy, so counts and shares are approximate.", "A shell's centre is the mean energy of the middle 80% of its filled states, over all its element's atoms, and its marks are the means around their 10% and 90% points. Its count includes its share of the bonds, so a formally empty shell has one too.", "Energies are from the Fermi level, and states are counted down to −17 eV. A shell may have gaps between its marks, so its centre is a mean and needn't be a level. Weight in a distant band can pull a mark far out, and the centre too.", "Densities of states are of both spins, and are converged to about 5%, except beside narrow peaks and in dips. Those at the Fermi level are averaged over about 0.1 eV, so beside a steep edge they take in its tail.", "The rest of the states lies in shells that aren't named, such as most elements' outer s, or in no orbital, as between the atoms. Most metals' empty p shells aren't projected on, so their neighbours' counts and shares take in part of that weight.", "These states are calculated without spin–orbit coupling, which would split Bi 6p and Hf 5d.", "The remaining notes are on the crystal's structure and ground state.", "r²SCAN can give a metal moments that are too large, or that the real one lacks, and can choose the wrong order."], "structure": {"cell": {"a": 3.573, "c": 6.342}, "sites": [["Hf", "1a", 0, 0, 0], ["Ti", "2h", 0.5, 0.5, 0.2549], ["Bi", "1b", 0, 0, 0.5]], "relaxed_in": "r²SCAN", "starting_structure": "a calculated one from the Alexandria database"}, "values": {"filled_shells": {"Hf 5d": {"electrons_per_atom": 3.2, "centre_eV": -1.21, "lower_mark_eV": -3.4, "upper_mark_eV": -0.3}, "Ti 3d": {"electrons_per_atom": 2.9, "centre_eV": -1.12, "lower_mark_eV": -3.5, "upper_mark_eV": -0.2}, "Bi 6s": {"electrons_per_atom": 1.6, "centre_eV": -11.76, "lower_mark_eV": -12.7, "upper_mark_eV": -8.4}, "Bi 6p": {"electrons_per_atom": 3.7, "centre_eV": -3.55, "lower_mark_eV": -5.5, "upper_mark_eV": -1.1}}, "states_at_the_fermi_level_per_eV_per_atom": 0.82, "mean_states_per_eV_per_atom_in_ranges_from_the_fermi_level": {"−1.5 to 0 eV": 1.22, "−0.3 to 0 eV": 1.15, "0 to 0.3 eV": 0.67, "0 to 1.5 eV": 0.84}, "shares_at_the_fermi_level_percent": {"Ti 3d": 72, "Hf 5d": 17, "Bi 6p": 3, "the rest": 8}, "states_at_the_fermi_level_per_eV_per_atom_of_its_element": {"Hf 5d": 0.54, "Ti 3d": 1.17, "Bi 6s": 0.007, "Bi 6p": 0.1}}, "ground_state": {"method": "r²SCAN", "program": "our DFT code", "energy_above_hull_meV_per_atom": 49, "magnetic_order": "antiferromagnetic"}, "notes_on_the_results": {"notes": ["Within 1.5 eV of the Fermi level the density of states, per eV and atom and averaged over about 0.1 eV, is highest (1.91) at −0.75 eV. It stays above half of that from −1.18 to −0.08 eV. Within 1.5 eV of the Fermi level it is lowest (0.58) at +0.85 eV."]}, "run_times": {"this_property": ["Our DFT code, r²SCAN single point with density of states (8 atoms, 294 k-points, 1,859-point k-mesh for the density of states, spin-polarised): 20 s on 16 vCPUs (AMD EPYC)."]}}